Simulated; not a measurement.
{"formula": "La6Ru2Ag", "space_group": "C2/m", "property": "orbital make-up of the electronic states", "method": {"name": "r²SCAN, with Löwdin's projections of the states", "program": "our DFT code", "known_error": "In our tests on 61 crystals, our DFT code and VASP agreed within 0.05 eV on a centre and 1 point on a share nine times in ten, but another choice of orbitals often changes a share by 10 to 60% of itself, and typically moves a centre by 0.1 eV, or by 0.3 for an early metal's d and 0.7 for a metal's p."}, "notes": ["Our DFT code projects the states on free atoms' orbitals, made orthogonal by Löwdin's method, and our own script averages over energy, so counts and shares are approximate.", "A shell's centre is the mean energy of the middle 80% of its filled states, over all its element's atoms, and its marks are the means around their 10% and 90% points. Its count includes its share of the bonds, so a formally empty shell has one too.", "Energies are from the Fermi level, and states are counted down to −12 eV, or −17 for La 5d. A shell may have gaps between its marks, so its centre is a mean and needn't be a level. Weight in a distant band can pull a mark far out, and the centre too.", "Densities of states are of both spins, and are converged to about 5%, except beside narrow peaks and in dips. Those at the Fermi level are averaged over about 0.1 eV, so beside a steep edge they take in its tail.", "The rest of the states lies in shells that aren't named, such as most elements' outer s, or in no orbital, as between the atoms. Most metals' empty p shells aren't projected on, so their neighbours' counts and shares take in part of that weight.", "The d shell of La is wide enough to take in part of the neighbours' states, so its weight in the filled states and at the Fermi level can be too high.", "The f shell of La is empty in the free atom, so its count is mixed in from other states, and its weight in the filled states and at the Fermi level depends much on the projection."], "values": {"filled_shells": {"La 5d": {"electrons_per_atom": 2.3, "centre_eV": -1.56, "lower_mark_eV": -3.3, "upper_mark_eV": -0.3}, "La 4f": {"electrons_per_atom": 0.2, "centre_eV": -1.52, "lower_mark_eV": -2.9, "upper_mark_eV": -0.2}, "Ru 4d": {"electrons_per_atom": 7.2, "centre_eV": -2.17, "lower_mark_eV": -3.0, "upper_mark_eV": -1.1}, "Ag 4d": {"electrons_per_atom": 9.7, "centre_eV": -4.94, "lower_mark_eV": -5.1, "upper_mark_eV": -4.8}}, "states_at_the_fermi_level_per_eV_per_atom": 0.72, "mean_states_per_eV_per_atom_in_ranges_from_the_fermi_level": {"−1.5 to 0 eV": 0.89, "−0.3 to 0 eV": 0.87, "0 to 0.3 eV": 0.69, "0 to 1.5 eV": 0.97}, "shares_at_the_fermi_level_percent": {"La 5d": 64, "Ru 4d": 10, "La 4f": 7, "Ag 4d": 1, "the rest": 18}, "states_at_the_fermi_level_per_eV_per_atom_of_its_element": {"La 5d": 0.69, "La 4f": 0.079, "Ru 4d": 0.32, "Ag 4d": 0.056}}, "structure": {"cell": {"a": 10.349, "b": 5.486, "c": 9.046, "beta": 99.05}, "sites": [["La", "4i", 0.0449, 0, 0.3451], ["La", "4i", 0.2918, 0, 0.661], ["La", "4i", 0.3498, 0, 0.1201], ["Ru", "4i", 0.3857, 0, 0.3911], ["Ag", "2a", 0, 0, 0]], "relaxed_in": "r²SCAN", "starting_structure": "a calculated one from the Alexandria database"}, "ground_state": {"method": "r²SCAN", "program": "our DFT code", "energy_above_hull_meV_per_atom": 13, "magnetic_order": "none"}, "notes_on_the_results": {"notes": ["Within 1.5 eV of the Fermi level the density of states, per eV and atom and averaged over about 0.1 eV, is highest (1.41) at the upper end of that range. Within 1.5 eV of the Fermi level it is lowest (0.64) at +0.10 eV."]}, "run_times": {"this_property": ["Our DFT code, r²SCAN single point with density of states (9 atoms, 256 k-points, 1,568-point k-mesh for the density of states): 55 s on 16 vCPUs (AMD EPYC)."]}}